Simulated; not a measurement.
{"formula": "Sr9Cu2Zn4O14", "space_group": "C2/m", "property": "point defect", "of": {"defect": "O vacancy", "site": ["O", "4i", 0.0811, 0, 0.5906]}, "method": {"name": "HSE06 supercell at one k-point, with the atoms held where r²SCAN left them after a search in PBEsol, and corrected for its size", "program": "VASP 6.6.1, with our DFT code for the band gap and the permittivities, and pydefect 0.10.1 for the correction", "known_error": "Seven anion vacancies' levels were 0.5 eV from measured ones on average."}, "notes": ["The remaining notes are on the crystal's structure and ground state.", "r²SCAN binds monovalent Cu in oxides too weakly against divalent Cu and the metal, by about 0.1 eV for each Cu atom in our test against measurement. So it makes Cu₂O unstable against CuO and Cu, though the real one is stable.", "r²SCAN puts Cu's and Ag's filled d levels too high, so such a compound's gap is typically 0.8 to 1.5 eV too narrow, and can close."], "caution": "Some of these results are doubtful; see the notes after them.", "values": {"host_band_gap_eV": 3.63, "stable_charges": [2, 1, 0, -1], "transition_levels": [{"charges": "+2/+1", "above_valence_band_eV": 1.84, "below_conduction_band_eV": 1.79}, {"charges": "+1/0", "above_valence_band_eV": 2.11, "below_conduction_band_eV": 1.52}, {"charges": "0/-1", "above_valence_band_eV": 3.5, "below_conduction_band_eV": 0.13}]}, "structure": {"cell": {"a": 22.109, "b": 3.614, "c": 11.298, "beta": 98.62}, "sites": [["Sr", "2a", 0, 0, 0], ["Sr", "4i", 0.0096, 0, 0.3087], ["Sr", "4i", 0.1866, 0, 0.3977], ["Sr", "4i", 0.1862, 0, 0.7251], ["Sr", "4i", 0.1934, 0, 0.0703], ["Cu", "4i", 0.3933, 0, 0.1238], ["Zn", "4i", 0.3899, 0, 0.7972], ["Zn", "4i", 0.3975, 0, 0.4616], ["O", "4i", 0.0811, 0, 0.5906], ["O", "4i", 0.0936, 0, 0.1437], ["O", "4i", 0.2974, 0, 0.7689], ["O", "4i", 0.3033, 0, 0.4297], ["O", "4i", 0.3095, 0, 0.0986], ["O", "4i", 0.4114, 0, 0.6355], ["O", "4i", 0.4748, 0, 0.1497]], "relaxed_in": "r²SCAN", "starting_structure": "a measured one from the Crystallography Open Database"}, "ground_state": {"method": "r²SCAN", "program": "our DFT code", "energy_above_hull_meV_per_atom": 2, "magnetic_order": "none"}, "notes_on_the_results": {"notes": ["Charges from +2 to −2 were calculated, in a supercell of 87 atoms whose images lie 10.8 Å apart. There, at one mean-value k-point, away from Γ, VASP relaxed 15 defect structures with PBEsol, and then, with r²SCAN, the best at each charge that the defect held. A relaxation stops, often at its first step in the second functional, once it is predicted to gain under 4 meV more in the first or 8 meV in the second, and that gain is counted. One that runs out of steps may have up to 50 meV left. The size correction (after Kumagai and Oba) uses a static permittivity of 12.0 to 13.2 by axis. Of three sites it is on the one that is lowest at a charge of +2, by 0.27 and 2.56 eV in PBEsol. Its other charges were started only there, and on another site its levels may differ. Of the seven sites that O has, only three were calculated.", "VASP then ran HSE06 on five of the defect's structures and on the perfect cell, with the atoms held. Those are the states that were stable in r²SCAN or might become so, and the hybrid hasn't tested any other charge. The valence-band top is the perfect cell's highest level, moved by r²SCAN's step from its k-point to the true top, and the gap of 3.6 eV is HSE06's by our DFT code.", "As the Fermi level rises through the gap, the defect's charge goes from +2 to +1, then 0, then −1. (+2/+1) lies 1.84 eV above the valence-band top and 1.79 eV below the conduction-band bottom. (+1/0) lies 2.11 eV above the valence-band top and 1.52 eV below the conduction-band bottom. (0/−1) lies 3.50 eV above the valence-band top and 0.13 eV below the conduction-band bottom.", "Counting from the valence-band top, the study from r²SCAN's energies, in the same gap, has (+2/+1) at 1.79 eV; (+1/0) at 2.07 eV; (0/−1) at 3.38 eV.", "At a charge of +2, its 2 nearest Zn (at first 1.98 Å away) move about 0.45 Å outwards. At a charge of +1, with one unpaired electron and 60% of the atoms' spin on two Zn and four O, its 2 nearest Zn (at first 1.98 Å away) move about 0.2 Å outwards. At a charge of 0, its 2 nearest Zn (at first 1.98 Å away) move about 0.1 Å inwards. At a charge of −1, with one unpaired electron and 44% of the atoms' spin on two Zn, its 2 nearest Zn (at first 1.98 Å away) move about 0.15 Å inwards.", "HSE06 often makes so wide a gap too narrow, by a few tenths of an eV or, in the widest, by over 2 eV, so levels may lie further from one edge or both than is given, and one just inside the true gap may be missed."]}, "run_times": {"this_property": ["Our DFT code, r²SCAN single point (29 atoms, 40 k-points): 28 s on 4 vCPUs (AMD EPYC).", "Our DFT code, HSE06 single point with band energies (29 atoms, 40 k-points, bands at 2 k-points): 4.3 min on 32 vCPUs (AMD EPYC).", "Our DFT code, r²SCAN single point with band energies (29 atoms, 60 k-points, bands at 4 k-points): 11 s on 16 vCPUs (AMD EPYC).", "Our DFT code, r²SCAN DFPT Γ-point phonons, permittivity and Born charges with their ground state (29 atoms, 40 k-points, further k-points of its own for the field's response): 3.1 min on 16 vCPUs (AMD EPYC).", "pydefect, finite-size charge corrections, 20 runs: 2 to 4 s each on 4 vCPUs, summing to 54 s.", "Its runs, timed or not, include those on the perfect crystal, and the semilocal search for the defect's structures."]}}